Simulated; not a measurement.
{"material": "Au(001) on MgTiO₃(10−14) (ilmenite structure)", "family": "metal films on oxides and halides", "design": {"metal": "Au(001)", "substrate": "MgTiO3(10-14)"}, "interface": "Au(001) on MgTiO₃(10−14) (ilmenite structure)", "metal_structure": "fcc", "model": "A clean film on a clean face, at 0 K. It is strained to a common cell with at least six of its atoms to a layer, and never to a smaller one or a multiple of that, even where the two lattices match, so it usually meets the face at many different sites. The work of adhesion is the work to part them, or twice the metal's surface energy if that is less. The contact angle follows from it by the Young–Dupré equation.", "method": "r²SCAN+rVV10 with PAW at 450 eV, in the DFT code. The learned potential PET-MAD searched for the face's reconstruction and the film's placing, and DFT relaxed the lowest that it found, with the ceramic's lower half held and the film's outer layers rigid. There is no dipole correction. Each material's crystal and surface energy, and an insulator's band edges, were calculated once beforehand, and aren't among this design's timed runs.", "check_against_measurements": {"summary": "The work of adhesion was compared with published wetting, mostly read at second hand (Harding 1970, Ogino 1973, Li 1992, Gladkikh 2015, and others). Nearly all is of liquid drops, whose works were divided by 0.78, the median ratio of the liquids' measured tensions to the calculated surface energies. On 46 pairs, changes were 0.73 J/m² off, against 0.84 for predicting none, but changes of substrate alone were no better than predicting none, and Fe, Co and Ni on silica came out about 1 J/m² too low. So the least change is supported only for a change of metal. A single contact angle, fitted to all pairs, does better, at 0.60. Pairs that reacted in the laboratory were left out, though some are allowed here, such as Ti on MgO. The angle was not scored, and the height and the barrier are unchecked. Three pairs that were found later, on Y₂O₃ and BaTiO₃, were missed by 0.4 to 0.6 J/m², and leave those figures nearly as they are. Only 16 of the listed crystals were compared, so the rest are unchecked, as are films of Sb, Bi and compounds.", "properties": {"work of adhesion": {"bar": "missed, with an error in a change of 0.73 J/m² where at most 0.45 was allowed, and 73% of signs right where 80% were needed", "least_change_taken_as_resolved": "0.8 J/m²"}}, "failed": {"a work of adhesion's change between two substrates": "an error in a change of 0.68 J/m², against a bar of 0.45 and 0.60 for predicting no change"}}, "warnings": ["There is no Hubbard U, and no spin unless the metal is a magnet, so electrons that pass to the oxide's cations are poorly described."], "work_of_adhesion_J_per_m2": 0.75, "work_to_part_J_per_m2": 0.75, "work_to_part_before_sides_relax_J_per_m2": 0.92, "work_to_part_by_PET_MAD_J_per_m2": 0.27, "given_back_as_sides_relax_J_per_m2": {"film": 0.05, "ceramic": 0.12}, "contact_angle_degrees": 117, "metal_surface_energy_J_per_m2": 1.39, "ceramic_surface_energy_mean_of_both_faces_J_per_m2": 1.35, "first_layer_above_highest_ceramic_atom_angstrom": 1.79, "first_layer_to_nearest_ceramic_atom": {"Au–O": {"least_angstrom": 2.29, "mean_angstrom": 2.81, "film_atoms": 9, "film_atoms_near_the_least": 4, "near_means_within_angstrom": 0.35}, "Au–Mg": {"least_angstrom": 3.01, "mean_angstrom": 3.5, "film_atoms": 9, "film_atoms_near_the_least": 4, "near_means_within_angstrom": 0.35}, "Au–Ti": {"least_angstrom": 3.21, "mean_angstrom": 3.63, "film_atoms": 9, "film_atoms_near_the_least": 4, "near_means_within_angstrom": 0.35}}, "in_the_top_angstrom_of_a_cell_of_the_bare_face": "3 O and 1 Ti", "area_angstrom2": 74.9, "film_principal_strains": [0.0368, -0.0448], "angle_as_laid_between_film_shortest_in_plane_bond_and_face_shortest_repeat_degrees": 36.4, "k_mesh": [3, 3, 1], "electron_barrier_with_HSE06_edges_eV": 1.7, "ceramic_HSE06_gap_on_its_mesh_eV": 5.34, "barrier_range_over_the_middle_atoms_eV": 0.17, "barrier_definition": "The bulk's HSE06 conduction edge, lined up on the electrostatic potential at the slab's middle atoms, less the slab's r²SCAN+rVV10 Fermi level. The range is the span of those atoms' line-ups. That span is between single sites of a thin, relaxed slab, and isn't the mean's error. In 173 test designs the innermost atoms alone moved the mean by at most about 0.25 eV.", "bulk_HSE06_and_r2SCAN_edges_seconds_on_16_CPUs": 20, "crystals": ["MgTiO₃ is indexed in R-3, with a = 5.043 Å, c = 13.833 Å, as DFT relaxed it. It started from the Crystallography Open Database's entry 9003758, which PET-MAD relaxed first."], "structure_relaxed_by_PET_MAD": {"cell_angstrom": [[-3.312, 8.345, 0.0], [-8.978, 0.0, 0.0], [0.0, 0.0, 29.713]], "elements": ["O", "O", "O", "O", "O", "O", "Mg", "Mg", "Ti", "Ti", "Ti", "Ti", "Mg", "Mg", "O", "O", "O", "O", "O", "O", "O", "O", "O", "O", "O", "O", "Mg", "Mg", "Ti", "Ti", "Ti", "Ti", "Mg", "Mg", "O", "O", "O", "O", "O", "O", "O", "O", "O", "O", "O", "O", "Mg", "Mg", "Ti", "Ti", "Ti", "Ti", "Mg", "Mg", "O", "O", "O", "O", "O", "O", "O", "O", "O", "O", "O", "O", "Mg", "Mg", "Ti", "Ti", "Ti", "Ti", "Mg", "Mg", "O", "O", "O", "O", "O", "O", "Au", "Au", "Au", "Au", "Au", "Au", "Au", "Au", "Au", "Au", "Au", "Au", "Au", "Au", "Au", "Au", "Au", "Au", "Au", "Au", "Au", "Au", "Au", "Au", "Au", "Au", "Au", "Au", "Au", "Au", "Au", "Au", "Au", "Au", "Au", "Au"], "positions_angstrom": [[-9.912, 2.451, 5.5], [-7.08, 6.624, 5.5], [-3.63, 3.218, 6.184], [-9.776, 7.39, 6.184], [-7.519, 4.124, 6.15], [-4.686, 8.296, 6.15], [-5.586, 3.898, 6.618], [-11.731, 8.07, 6.618], [-2.428, 1.843, 6.478], [-8.574, 6.015, 6.478], [-8.815, 3.041, 6.797], [-5.982, 7.214, 6.797], [-2.908, 4.89, 7.056], [-5.741, 0.718, 7.056], [-9.894, 4.713, 7.119], [-3.748, 0.54, 7.119], [-4.874, 5.633, 7.176], [-7.707, 1.461, 7.176], [-1.518, 2.239, 8.0], [-7.664, 6.412, 8.0], [-2.752, 6.767, 8.139], [-5.585, 2.595, 8.139], [-8.263, 3.43, 8.873], [-5.43, 7.602, 8.873], [-3.309, 4.28, 8.94], [-6.142, 0.107, 8.94], [-10.276, 3.95, 9.203], [-7.443, 8.123, 9.203], [-4.438, 6.082, 9.178], [-7.271, 1.909, 9.178], [-4.57, 3.1, 9.631], [-10.715, 7.272, 9.631], [-1.51, 1.04, 9.638], [-7.656, 5.212, 9.638], [-5.668, 4.873, 9.895], [-8.5, 0.7, 9.895], [-9.699, 5.748, 9.95], [-3.553, 1.576, 9.95], [-3.394, 6.539, 10.678], [-6.227, 2.367, 10.678], [-1.357, 2.782, 10.856], [-7.502, 6.955, 10.856], [-4.028, 3.564, 11.6], [-10.175, 7.735, 11.6], [-8.068, 4.455, 11.64], [-1.919, 0.281, 11.635], [-6.077, 4.123, 11.874], [-12.22, 8.293, 11.878], [-3.012, 2.042, 11.927], [-9.156, 6.213, 11.928], [-9.312, 3.255, 12.347], [-6.474, 7.43, 12.34], [-3.434, 5.366, 12.329], [-6.269, 1.193, 12.323], [-10.411, 5.028, 12.631], [-4.267, 0.849, 12.615], [-8.3, 1.736, 12.665], [-5.463, 5.91, 12.666], [-1.993, 2.532, 13.429], [-8.134, 6.702, 13.431], [-3.241, 7.097, 13.533], [-6.089, 2.923, 13.513], [-8.838, 3.702, 14.383], [-5.991, 7.88, 14.37], [-3.834, 4.616, 14.383], [-6.658, 0.432, 14.385], [-1.85, 4.367, 14.55], [-4.676, 0.19, 14.529], [-7.762, 2.143, 14.676], [-4.933, 6.316, 14.675], [-5.134, 3.337, 15.001], [-11.271, 7.526, 15.019], [-2.023, 1.282, 15.073], [-8.167, 5.447, 15.061], [-9.003, 0.99, 15.345], [-6.184, 5.185, 15.356], [-10.134, 6.107, 15.33], [-4.009, 1.928, 15.289], [-3.826, 6.846, 16.053], [-6.65, 2.688, 16.019], [-9.954, 6.713, 17.968], [-11.103, 9.44, 18.068], [-13.808, 8.68, 17.999], [-16.364, 7.643, 17.813], [-12.242, 12.322, 17.978], [-14.756, 11.312, 17.749], [-17.368, 10.311, 18.039], [-12.56, 5.566, 17.955], [-18.636, 13.306, 18.023], [-8.134, 5.801, 20.082], [-9.243, 8.53, 20.073], [-11.877, 7.588, 20.012], [-14.477, 6.732, 20.028], [-10.326, 11.362, 20.03], [-12.958, 10.442, 20.072], [-15.592, 9.496, 20.068], [-14.086, 13.184, 20.055], [-16.693, 12.263, 20.012], [-9.998, 6.713, 22.163], [-11.103, 9.494, 22.163], [-13.727, 8.567, 22.163], [-16.352, 7.64, 22.163], [-12.207, 12.276, 22.163], [-14.832, 11.349, 22.163], [-17.456, 10.422, 22.163], [-12.623, 5.785, 22.163], [-18.56, 13.203, 22.163], [-8.134, 5.785, 24.213], [-9.238, 8.567, 24.213], [-11.863, 7.64, 24.213], [-14.488, 6.713, 24.213], [-10.342, 11.349, 24.213], [-12.967, 10.421, 24.213], [-15.592, 9.494, 24.213], [-14.071, 13.203, 24.213], [-16.696, 12.276, 24.213]]}, "structure_relaxed_by_DFT": {"cell_angstrom": [[-3.312, 8.345, 0.0], [-8.978, 0.0, 0.0], [0.0, 0.0, 29.713]], "elements": ["O", "O", "O", "O", "O", "O", "Mg", "Mg", "Ti", "Ti", "Ti", "Ti", "Mg", "Mg", "O", "O", "O", "O", "O", "O", "O", "O", "O", "O", "O", "O", "Mg", "Mg", "Ti", "Ti", "Ti", "Ti", "Mg", "Mg", "O", "O", "O", "O", "O", "O", "O", "O", "O", "O", "O", "O", "Mg", "Mg", "Ti", "Ti", "Ti", "Ti", "Mg", "Mg", "O", "O", "O", "O", "O", "O", "O", "O", "O", "O", "O", "O", "Mg", "Mg", "Ti", "Ti", "Ti", "Ti", "Mg", "Mg", "O", "O", "O", "O", "O", "O", "Au", "Au", "Au", "Au", "Au", "Au", "Au", "Au", "Au", "Au", "Au", "Au", "Au", "Au", "Au", "Au", "Au", "Au", "Au", "Au", "Au", "Au", "Au", "Au", "Au", "Au", "Au", "Au", "Au", "Au", "Au", "Au", "Au", "Au", "Au", "Au"], "positions_angstrom": [[-9.912, 2.451, 5.5], [-7.08, 6.624, 5.5], [-3.63, 3.218, 6.184], [-9.776, 7.39, 6.184], [-7.519, 4.124, 6.15], [-4.686, 8.296, 6.15], [-5.586, 3.898, 6.618], [-11.731, 8.07, 6.618], [-2.428, 1.843, 6.478], [-8.574, 6.015, 6.478], [-8.815, 3.041, 6.797], [-5.982, 7.214, 6.797], [-2.908, 4.89, 7.056], [-5.741, 0.718, 7.056], [-9.894, 4.713, 7.119], [-3.748, 0.54, 7.119], [-4.874, 5.633, 7.176], [-7.707, 1.461, 7.176], [-1.518, 2.239, 8.0], [-7.664, 6.412, 8.0], [-2.752, 6.767, 8.139], [-5.585, 2.595, 8.139], [-8.263, 3.43, 8.873], [-5.43, 7.602, 8.873], [-3.309, 4.28, 8.94], [-6.142, 0.107, 8.94], [-10.276, 3.95, 9.203], [-7.443, 8.123, 9.203], [-4.438, 6.082, 9.178], [-7.271, 1.909, 9.178], [-4.57, 3.1, 9.631], [-10.715, 7.272, 9.631], [-1.51, 1.04, 9.638], [-7.656, 5.212, 9.638], [-5.668, 4.873, 9.895], [-8.5, 0.7, 9.895], [-9.699, 5.748, 9.95], [-3.553, 1.576, 9.95], [-3.394, 6.539, 10.678], [-6.227, 2.367, 10.678], [-1.357, 2.782, 10.856], [-7.502, 6.955, 10.856], [-4.023, 3.57, 11.589], [-10.171, 7.74, 11.588], [-8.069, 4.458, 11.625], [-1.916, 0.283, 11.621], [-6.077, 4.13, 11.872], [-12.218, 8.301, 11.882], [-3.006, 2.048, 11.923], [-9.152, 6.218, 11.926], [-9.309, 3.266, 12.35], [-6.47, 7.441, 12.341], [-3.424, 5.366, 12.331], [-6.258, 1.192, 12.321], [-10.409, 5.035, 12.626], [-4.264, 0.852, 12.604], [-8.291, 1.745, 12.648], [-5.46, 5.912, 12.654], [-1.985, 2.537, 13.416], [-8.131, 6.706, 13.42], [-3.241, 7.115, 13.52], [-6.077, 2.94, 13.494], [-8.82, 3.715, 14.354], [-5.978, 7.892, 14.337], [-3.824, 4.634, 14.36], [-6.654, 0.443, 14.35], [-1.844, 4.372, 14.572], [-4.671, 0.191, 14.543], [-7.74, 2.15, 14.649], [-4.927, 6.32, 14.65], [-5.122, 3.348, 14.984], [-11.278, 7.548, 15.012], [-2.015, 1.294, 15.065], [-8.168, 5.458, 15.05], [-8.99, 1.014, 15.323], [-6.181, 5.199, 15.348], [-10.14, 6.126, 15.309], [-4.006, 1.94, 15.244], [-3.84, 6.88, 16.024], [-6.629, 2.692, 15.991], [-9.935, 6.7, 17.807], [-11.101, 9.38, 17.934], [-13.814, 8.673, 17.869], [-16.361, 7.666, 17.644], [-12.25, 12.315, 17.83], [-14.762, 11.304, 17.593], [-17.38, 10.306, 17.914], [-12.545, 5.527, 17.857], [-18.649, 13.299, 17.883], [-8.137, 5.787, 19.916], [-9.249, 8.511, 19.919], [-11.879, 7.559, 19.866], [-14.488, 6.726, 19.871], [-10.344, 11.352, 19.864], [-12.955, 10.422, 19.915], [-15.593, 9.479, 19.92], [-14.078, 13.16, 19.912], [-16.711, 12.24, 19.88], [-10.004, 6.698, 21.97], [-11.109, 9.479, 21.97], [-13.733, 8.552, 21.97], [-16.358, 7.625, 21.97], [-12.213, 12.261, 21.97], [-14.838, 11.334, 21.97], [-17.462, 10.406, 21.97], [-12.629, 5.77, 21.97], [-18.566, 13.188, 21.97], [-8.14, 5.77, 24.02], [-9.244, 8.552, 24.02], [-11.869, 7.625, 24.02], [-14.494, 6.698, 24.02], [-10.348, 11.334, 24.02], [-12.973, 10.406, 24.02], [-15.598, 9.479, 24.02], [-14.077, 13.188, 24.02], [-16.702, 12.261, 24.02]]}, "run_times": ["search of a film's placings with PET-MAD (116 atoms): 68 s on 16 vCPUs (AMD EPYC).", "r²SCAN+rVV10 relaxation of a slab, 5 runs (36 to 116 atoms): 107 to 349 s each on 16 vCPUs (AMD EPYC, Intel Xeon).", "r²SCAN+rVV10 levels of a slab (116 atoms): 83 s on 16 vCPUs (AMD EPYC)."]}